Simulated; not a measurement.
{"formula": "Li2CdSiS4", "space_group": "Pmn2_1", "property": "Seebeck coefficient against doping and temperature", "of": {"carriers": "electrons"}, "method": {"name": "Boltzmann equation at a constant relaxation time, on HSE06's bands with spin–orbit coupling, as our own script fitted them to its levels and r²SCAN's", "program": "The DFT code and BoltzTraP2 26.3.1", "known_error": "In our only tests with gaps over 1 eV in r²SCAN, on three oxides and TiCoSb, whose gaps reach 2.2 eV, it fell short of all 14 measured coefficients, typically by a third."}, "notes": ["BoltzTraP2 interpolated the bands from 167 k-points that symmetry leaves distinct, and misses further points near the edges by about 1 meV.", "Each mass is that of one parabolic band with as many electrons and the same conductivity or Seebeck coefficient.", "The values without an axis are for grains of all orientations side by side.", "While one sign of carrier conducts, the coefficient depends on how the relaxation time changes with energy, and not on its length. The second set of values has scattering in proportion to the density of states, which in doped crystals missed measurements by more, nearly always falling short, and sometimes had the wrong sign.", "Doping only moves the Fermi level in the static crystal's bands, which is crude at 10²¹ per cm³. Phonon drag and polarons are left out, and whether the crystal can be so doped or so heated isn't calculated.", "The remaining notes are on the crystal's structure and ground state.", "The gap in r²SCAN is typically 20 to 30% too narrow, by our tests."], "caution": "Some of these results are doubtful; see the notes after them.", "structure": {"cell": {"a": 7.662, "b": 6.801, "c": 6.342}, "sites": [["Li", "4b", 0.2457, 0.1702, 0], ["Cd", "2a", 0, 0.3554, 0.4998], ["Si", "2a", 0, 0.6756, 1.0006], ["S", "2a", 0, 0.3761, 0.903], ["S", "2a", 0, 0.6947, 0.3361], ["S", "4b", 0.223, 0.8282, 0.8825]], "relaxed_in": "r²SCAN", "starting_structure": "a calculated one from the Open Quantum Materials Database"}, "values": {"net_doping_per_cm3": [1e+18, 1e+19, 1e+20, 1e+21], "seebeck_coefficient_microvolt_per_K": {"300 K": [-348, -164, -47, null], "600 K": [-440, -247, -94, null], "900 K": [-501, -307, -142, null]}, "seebeck_coefficient_with_scattering_by_density_of_states_microvolt_per_K": {"300 K": [-296, -122, -22, null], "600 K": [-385, -195, -47, null], "900 K": [-436, -242, -71, null]}, "seebeck_coefficient_by_axis_microvolt_per_K": {"a": {"300 K": [-349, -166, -50, null], "600 K": [-444, -251, -100, null], "900 K": [-511, -317, -157, null]}, "b": {"300 K": [-346, -162, -44, null], "600 K": [-436, -243, -86, null], "900 K": [-491, -296, -125, null]}, "c": {"300 K": [-346, -162, -44, null], "600 K": [-436, -242, -84, null], "900 K": [-489, -294, -121, null]}}, "conductivity_over_relaxation_time_1e18_per_ohm_m_s": {"300 K": [0.091, 0.89, 7.9, null], "600 K": [0.086, 0.85, 7.6, null], "900 K": [0.08, 0.79, 7.2, null]}, "conductivity_over_relaxation_time_by_axis_1e18_per_ohm_m_s": {"a": {"300 K": [0.14, 1.4, 13, null], "600 K": [0.14, 1.3, 13, null], "900 K": [0.13, 1.3, 12, null]}, "b": {"300 K": [0.064, 0.62, 5.2, null], "600 K": [0.059, 0.58, 5.0, null], "900 K": [0.054, 0.53, 4.5, null]}, "c": {"300 K": [0.069, 0.67, 5.7, null], "600 K": [0.064, 0.63, 5.4, null], "900 K": [0.057, 0.57, 4.8, null]}}, "fermi_level_above_the_conduction_band_bottom_eV": {"300 K": [-0.04, 0.04, 0.22, null], "600 K": [-0.13, 0.0, 0.21, null], "900 K": [-0.25, -0.07, 0.18, null]}, "conductivity_mass_in_electron_masses": {"300 K": [0.31, 0.32, 0.36, null], "600 K": [0.33, 0.33, 0.37, null], "900 K": [0.35, 0.36, 0.39, null]}, "seebeck_mass_in_electron_masses": {"300 K": [0.32, 0.32, 0.34, null], "600 K": [0.33, 0.33, 0.36, null], "900 K": [0.35, 0.36, 0.41, null]}, "highest_power_factor_over_relaxation_time_1e10_W_per_m_K2_s": {"300 K": 3.4, "600 K": 15, "900 K": 30}, "doping_at_that_power_factor_per_cm3": {"300 K": 5e+20, "600 K": 6e+20, "900 K": 7e+20}, "seebeck_coefficient_at_that_power_factor_microvolt_per_K": {"300 K": -35, "600 K": -69, "900 K": -95}, "with_a_coefficient_of_at_least_100_microvolt_per_K": {"highest_power_factor_over_relaxation_time_1e10_W_per_m_K2_s": {"300 K": 2.5, "600 K": 6.9, "900 K": 25}, "doping_at_that_power_factor_per_cm3": {"300 K": 2e+19, "600 K": 5e+19, "900 K": 4e+20}, "seebeck_coefficient_at_that_power_factor_microvolt_per_K": {"300 K": -130, "600 K": -130, "900 K": -100}}, "gap_of_these_bands_eV": 3.87}, "ground_state": {"method": "r²SCAN", "program": "dft", "energy_above_hull_meV_per_atom": 0, "magnetic_order": "none"}, "notes_on_the_results": {"notes": ["The bands are r²SCAN's, corrected by a fit to HSE06's own levels at 38 k-points. Near the edges the fit misses a point that is left out of it by about 2 meV, on average.", "The bands have a gap of 3.87 eV, against a gap of 3.23 eV in r²SCAN with spin–orbit coupling.", "Within 0.3 eV of their bottom, the conduction bands have minima at Γ (one valley).", "A null Seebeck coefficient at one doping is where the Fermi level would lie over 0.5 eV beyond the gap, which wasn't calculated.", "The highest power factor is sought among the dopings of 10¹⁷ to 10²¹ per cm³ that give the coefficient the carriers' own sign, and leave the Fermi level within 0.5 eV of the gap. At 300, 600 and 900 K it is still rising at one of those limits. At 300, 600 and 900 K its coefficient is under 100 μV/K in size, so the carriers' own conduction of heat would leave a poor thermoelectric."]}, "run_times": {"this_property": ["r²SCAN+SOC single point with band energies, 5 runs (16 atoms, 36 k-points): from 14 s (bands at 8 k-points) to 56 s (bands at 79 k-points) on 16 vCPUs (AMD EPYC), summing to 2.7 min.", "Gaussian-process model of a hybrid's correction to the bands, 3 runs: 2 s each on 4 vCPUs (AMD EPYC), summing to 6 s.", "HSE06+SOC single point with band energies, 3 runs (16 atoms, 3×3×3 k-mesh, light settings): from 87 s (bands at 9 k-points) to 99 s (bands at 12 k-points) on 32 vCPUs (AMD EPYC), summing to 4.7 min.", "BoltzTraP2, band interpolation and Boltzmann transport (16 atoms, 28 bands, 167 irreducible k-points): 6 s on 4 vCPUs (AMD EPYC).", "BoltzTraP2, band interpolation and search for valleys (16 atoms, 28 bands, 167 irreducible k-points): 3 s on 4 vCPUs (AMD EPYC).", "Together these used 3.2 vCPU-hours."]}}